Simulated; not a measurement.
{"formula": "UTeO5", "space_group": "Pbcm", "property": "relaxed structure and formation energy", "method": {"name": "r²SCAN+rVV10", "program": "dft", "known_error": "On compounds of Pa to Cm in our tests, with or without rVV10, it missed over 50 measured formation enthalpies by 0.07 to 0.08 eV per atom and 147 volumes by 2.2% on average."}, "notes": ["A learned potential took the relaxation's first steps, and DFT finished it. No distortion of lower symmetry was looked for, except any that an order of spins or orbitals brings, so the crystal may be unstable against one.", "The values with spin–orbit coupling rest on a further run, with no atom moved. All the others leave it out. With Pa to Cm we haven't tested the coupling's effect on the formation energy against measurement, and it can differ much between functionals and between programs.", "The hull is built from a list of measured and predicted phases of these elements, in the same method. Most of those were relaxed by a learned potential and then loosely by DFT, which in a few left the potential's cell as it was.", "In our tests the cohesive energies of Th to Cm missed by up to 1 eV per atom.", "A label such as O1 counts that element's sites, in the structure's order.", "The formation energy is relative to α-U, trigonal Te and O₂ molecules.", "Uranium has no stable isotope, so this crystal is radioactive.", "Where empty 5f levels set the gap, that in r²SCAN+rVV10 can be far narrower than a hybrid functional's, and we haven't tested it against measurement.", "With spin–orbit coupling a gap in r²SCAN+rVV10 is usually too narrow, so it needn't be nearer the real one than the gap without."], "structure": {"cell": {"a": 5.258, "b": 10.119, "c": 7.801}, "sites": [["U", "4d", 0.03, 0.0132, 0.25], ["Te", "4c", 0.3775, 0.25, 0], ["O", "4d", 0.2485, 0.6142, 0.25], ["O", "4d", 0.2663, 0.216, 0.25], ["O", "4d", 0.3136, 0.9124, 0.25], ["O", "8e", 0.1532, 0.1026, 0.5212]], "relaxed_in": "r²SCAN+rVV10", "before_relaxation": {"source": "a measured one from the Crystallography Open Database", "space_group": "Pbcm", "cell": {"a": 5.363, "b": 10.161, "c": 7.862}, "sites": [["U", "4d", 0.0302, 0.0149, 0.25], ["Te", "4c", 0.366, 0.25, 0], ["O", "4d", 0.244, 0.615, 0.25], ["O", "4d", 0.268, 0.214, 0.25], ["O", "4d", 0.309, 0.913, 0.25], ["O", "8e", 0.143, 0.105, 0.527]]}}, "values": {"formation_energy_eV_per_atom": -2.381, "energy_above_hull_meV_per_atom": 0, "cohesive_energy_eV_per_atom": 5.63, "band_gap_eV": 2.34, "gap_is_direct": false, "least_direct_gap_eV": 2.35, "density_g_per_cm3": 7.13, "volume_Å3_per_atom": 14.82, "magnetic_order": "none", "formation_energy_with_spin_orbit_eV_per_atom": -2.389, "band_gap_with_spin_orbit_eV": 1.98, "least_direct_gap_with_spin_orbit_eV": 1.98, "dimensions_of_bonding": 2, "is_polar": false, "nearest_neighbours_Å": {"U–O": 1.79, "Te–O": 1.91}, "neighbours": {"U": "7 O (2 at 1.79 to 1.81 and 5 at 2.34 to 2.40 Å, the nearest two 179° apart)", "Te": "4 O (2 at 1.91 and 2 at 2.06 Å)", "O1": "1 U at 1.79 Å", "O2": "2 Te at 2.06 Å (142° apart) and 1 U at 2.40 Å", "O3": "1 U at 1.81 Å", "O4": "1 Te at 1.91 Å and 2 U at 2.34 and 2.39 Å"}, "shortest_distances_of_other_pairs_Å": {"U–U": 3.92}, "lowest_mixture_of_other_formulas": [{"formula": "UTe3O9", "space_group": "Pa-3", "share_of_atoms": 0.619, "formation_energy_eV_per_atom": -1.817}, {"formula": "UO3", "space_group": "P2_12_12_1", "share_of_atoms": 0.381, "formation_energy_eV_per_atom": -3.24, "structure_is_from": "the Materials Project"}], "energy_above_that_mixture_meV_per_atom": -22}, "measured": ["Measured at an unlisted temperature: a = 5.363 Å, b = 10.161 Å and c = 7.862 Å (Loopstra and Brandenburg, Acta Crystallographica B, 1978; COD 9011194). The relaxed volume is 3.1% smaller. In the measured cell, the relaxed fractional coordinates put every atom within 0.08 Å of its measured place.", "Measured: density 6.878 g/cm³ (schmitterite).", "Measured: formation enthalpy -1605 kJ/mol (298.15 K, National Bureau of Standards evaluation of thermochemical measurements).", "Measured: volume 15.30 Å³/atom (diffraction)."], "notes_on_the_results": {"notes": ["Through its 7 O, U shares edges with 2 U and 2 Te, and corners with 2 Te. Through its 4 O, Te shares edges with 2 U, and corners with 2 U and 2 Te (Te–O–Te 142°).", "The strongest bonds, judged by their lengths, form layers, and the shortest contact between those is O–O at 2.75 Å.", "Another structure of this formula, one built by analogy in space group P2_1/m, lies 3 meV per atom above the crystal, which counts as a tie, and its volume is about 3% smaller.", "No moments survive from a start with parallel spins.", "The band gap is indirect, from a point near k = (0.47, 0.11, 0.42) to the zone-boundary point k = (0.5, 0, 0). The least direct gap lies at Γ. Here k is in the reciprocal axes of the conventional cell."]}, "run_times": {"relaxation_and_ground_state": ["The learned potential PET-OMat, first guess at the structure, which DFT may not use (28 atoms): 8 s on 4 vCPUs (Intel Xeon).", "r²SCAN+rVV10 single point (28 atoms, 24 k-points, spin-polarised): 22 s on 16 vCPUs (AMD EPYC).", "r²SCAN+rVV10 single point (28 atoms, 16 k-points): 63 s on 4 vCPUs (AMD EPYC).", "r²SCAN+rVV10 relaxation, 2 runs (28 atoms): 48 s (96 k-points, 2 steps) and 2.5 min (24 k-points, 14 steps) on 16 vCPUs (AMD EPYC).", "r²SCAN+rVV10 single point with band energies, 2 runs (28 atoms, 24 k-points): 25 s (bands at 25 k-points) and 74 s (bands at 57 k-points) on 16 vCPUs.", "r²SCAN+rVV10+SOC single point with band energies, 2 runs (28 atoms, 16 k-points): 2.5 min (bands at 13 k-points) and 25 min (with a search for the band edges over many further k-points) on 16 vCPUs (AMD EPYC).", "Together these used 8.7 vCPU-hours."]}}